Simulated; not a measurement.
{"formula": "ScTiNi2H6", "space_group": "Amm2", "property": "Bader charges", "method": {"name": "r²SCAN, with Bader's analysis of the density", "program": "our DFT code", "known_error": "In our tests on over 100 crystals, our DFT code's and VASP's mean charges of an element differed by 0.01 e in the median, and by about 0.3 e at most, in perchlorates, where our DFT code's match a calculation with all the electrons."}, "notes": ["Sites are numbered by element in the order of the structure's list, and are given only where an element's atoms differ by 0.05 e or more.", "A Bader charge is not an oxidation state: in a salt it's usually smaller, and in an alloy it also counts how the atoms share the space.", "Our own script averages the atoms' charges, and gives any maximum of the density on a bond between two like atoms of a non-metal or metalloid to those atoms.", "Electrons between the atoms, as in an electride, count as an atom's unless the density has a maximum there."], "structure": {"cell": {"a": 4.248, "b": 3.333, "c": 10.249}, "sites": [["Sc", "2a", 0, 0, 0], ["Ti", "2b", 0.5, 0, 0.2819], ["Ni", "2a", 0, 0, 0.7146], ["Ni", "2b", 0.5, 0, 0.5711], ["H", "2a", 0, 0, 0.2154], ["H", "2b", 0.5, 0, 0.0834], ["H", "4c", 0.2635, 0, 0.4468], ["H", "4c", 0.2727, 0, 0.8222]], "relaxed_in": "r²SCAN", "starting_structure": "a calculated one, made by putting other elements into a structure from the Materials Project or the Crystallography Open Database and relaxing it with the learned potential PET-OMat"}, "values": {"mean_charges_e": {"Sc": 1.71, "Ti": 1.62, "Ni": -0.21, "H": -0.48}, "charges_of_unlike_sites_e": {"H1": -0.4, "H2": -0.43, "H3": -0.53, "H4": -0.51}, "mean_basin_volumes_Å3": {"Sc": 9.6, "Ti": 9.2, "Ni": 12.2, "H": 4.9}}, "ground_state": {"method": "r²SCAN", "program": "our DFT code", "energy_above_hull_meV_per_atom": 12, "magnetic_order": "none"}, "run_times": {"this_property": ["Our DFT code, r²SCAN single point with Bader charges (10 atoms, 1,200 k-points): 34 s on 4 vCPUs (Intel Xeon)."]}}